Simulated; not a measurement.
{"title": "A matched pair for the selective deposition of GeSn: SnCl₄, with no inhibitor, on H-terminated Si and on SiO₂", "precursor": "SnCl₄ [tin tetrachloride]", "series": ["Selective deposition: SnCl₄ [tin tetrachloride], with no inhibitor, on two surfaces. The first is each member in turn, and the second is amorphous SiO₂ with 4.1 OH per nm²", "Selective deposition: each precursor, with no inhibitor, on two surfaces. The first is Si(100)-(2×1), with one H on each dimer atom, and the second is amorphous SiO₂ with 4.1 OH per nm²"], "method": "Plane-wave PAW DFT, on periodic slabs. Learned potentials quenched any glass and proposed the poses and paths, and r²SCAN+rVV10 refined the lowest, so it gives the structures, bond lengths and charges. The other functionals' energies are single points on those structures, with hybrids only where the slab has a gap. A lower pose or path may exist, and only a few sorts of first reaction were searched.", "known_errors": "Such calculations failed our test of whether they predict a measured selectivity. A kinetic rule, which we fixed beforehand, turned their energies into a call of growth on one surface, on the other, or with no selectivity. It was right for 22 of 50 published cases (44%), where always saying “no selectivity” is right for 25. Of the 25 selective cases it got 6 and had 3 backwards, and it called 9 of the other 25 selective. Where all the functionals agreed it was right for 19 of 38. On 24 further cases it got 11, as does that same guess. This tests the slabs, the energies and that rule together, and says nothing of any one energy's accuracy. The simpler comparisons of rates that are given here weren't tested themselves, and neither they nor the methods' agreement should be read as a forecast of whether or where a film grows. Each surface is one small, ideal patch, which is taken to stay as it is. A rate is that of the most reactive site that was found, however scarce, so a face with few such sites can seem as reactive as one with many. Steps, grain boundaries, dirt, later reactions, the precursor's decomposition in the gas and the growth of nuclei are left out, so a ratio of first steps' rates isn't a film's selectivity. This method's transition states missed our check against measurements: r²SCAN+rVV10 put 18 of 19, mostly of small molecules on silicon and metals, lower against the gas than experiments do, and was off by 0.38 eV on average (76% of their mean size, or 3.7 decades in a rate at 250 °C), and rev-vdW-DF2 by 0.30 eV (59%). A second check judged r²SCAN+rVV10's mean errors by pass marks that we fixed beforehand. Its measurements are mostly of small molecules, and its desorptions mostly of weakly bound ones, near 200 K. The 55 free-energy barriers to desorption from metals were 22% off, mostly too high, which passes, but is no better than guessing one value for all (rev-vdW-DF2 was 30% off, mostly too low, and misses). Without Au and Ag r²SCAN+rVV10's error is 32%, which would miss. The 31 on bare oxides and graphite were 18% off, which passes (rev-vdW-DF2 was 29% off, and misses). The 20 prefactors of desorption were 1.5 decades off, mostly too high, which only just passes, but is no better than guessing one value for all. The 16 free-energy barriers to a first reaction on metals were 26% off, mostly too low, which misses (rev-vdW-DF2 was 26% off, mostly too low, and misses). The 14 free-energy barriers to a layer's decomposition on metals were 51% off, mostly too high, which misses, and is no better than guessing one value for all (rev-vdW-DF2 was 50% off, and misses). The worst was four times too high, in a perfect layer that left its fragments no free site, and 3 more layers gave no value. The 10 chances that a precursor reacts at a collision were 4.2 decades off, too high in 8, which misses, and is no better than guessing one value for all (rev-vdW-DF2 was 4.0 decades off, too high in 8, and misses). About half of those references are our estimates from the dose that saturates a face, whereas the calculation is for its best site. The 12 chances that H₂ or CH₄ reacts at a collision with a metal were 1.6 decades off, too high in 12, which passes (rev-vdW-DF2 was 1.0 decades off, too high in 10, and passes). The 43 full layers' densities were 27% off, which misses. On metals the outcome was right for 42 of 43 molecules that react on heating, and 18 of 27 that leave whole, which misses. Another 5 of its slowest cases hadn't ended. No rate was checked for a precursor of Mo, Ru or Hf, on a native oxide, or for any precursor on a layer. Our H-terminated Si(100) is taken to keep all its H, but a dimer's loss of H₂ costs only 2.2 eV on average in r²SCAN+rVV10. So a hot face has some bare dimers, whose reactions are left out, and can outweigh those that are given. The SiO₂ slab isn't in its lowest form. The values here count from the slab as it was prepared, unless they say otherwise.", "definitions": "Energies are electronic ones, in eV, with no zero-point term. A binding energy, a top and a reaction energy count from the surface and the molecule apart, and are negative where they lie lower. A reaction's top is its highest saddle, or what stands in for one, and its products may lie higher still. Its barrier is that top above the whole molecule's bound state, as it's given. No barrier was searched between that state and the gas or a path's start, so the desorption barrier is taken as the binding's size. A reaction's values are those of the site where its path was followed, and its product may lie lower at another. A table of the fastest reaction's rates takes each method's own fastest at each temperature. A star marks what is bound to the surface, and ·H a molecule or ligand that has taken up a hydrogen.", "rates": {"about": "Rates are by transition-state theory, from each named method's energies on r²SCAN+rVV10's structures, with a value for each temperature. The spread is the range of the methods' logarithms. rev-vdW-DF2 and optB88-vdW are close kin, so their agreement shows little. Gases are ideal, with their translation, rigid rotation, symmetry number and spin. Calculated vibrations are r²SCAN+rVV10's harmonic ones, of the whole molecule and of the surface's light atoms that it engages. A small imaginary one counts as real, and any under 50 cm⁻¹ is raised to that. Estimated vibrations come from a rule of ours, which turns a gas's rigid motions into soft vibrations and is fitted to calculated ones, so their prefactors are only typical ones. On 919 calculated states, most of them outside that fit, it misses the free energy's thermal part by 12% on average (about 13-fold in a rate at 280 °C), and by far more with bulky ligands, so it's shifted to match a like calculated state where there is one. Every site is taken to cover 0.2 nm², to match the calculated one, to ignore its neighbours and to trap each molecule that strikes it while it's empty. Desorption follows from that by detailed balance. “At once” marks a constant over kT/h, about 10¹³ s⁻¹, where this theory fails and no spread is given. A reaction's rate is how fast an unreacted site is converted for good, if that were its only reaction. A product can fall back until its by-product leaves, or until a further step uses it up, which is assumed to take a second. Only the time that a site spends unreacted is counted, so a rate can exceed that step's. The rate includes the wait for a molecule, so it can't exceed the collisions, and methods that all reach that limit may still differ on the barrier. Tunnelling, other conformers and a weakly bound molecule's free gliding are left out, so the spread isn't the whole error. These are single steps on an ideal face, and not rates of growth.", "celsius": [250, 400, 550], "pressures_Pa": {"precursor": 10}}, "surfaces": {"H-terminated Si": {"is": "Si(100)-(2×1), with one H on each dimer atom", "note": "This is the flat monohydride, whereas a wafer that was last cleaned in HF is rougher and richer in H.", "slab's_band_edges_from_the_vacuum_eV": {"r²SCAN+rVV10": {"highest_filled": -5.24, "lowest_empty": -3.56}, "HSE06-D3(BJ)": {"highest_filled": -5.49, "lowest_empty": -3.37}}}, "SiO₂": {"is": "amorphous SiO₂ with 4.1 OH per nm²", "note": "This is one patch of 1.5 nm² of one glass, whose sites differ from each other and from other patches'. It has strained small rings, and hollows about 5 Å deep.", "slab's_band_edges_from_the_vacuum_eV": {"r²SCAN+rVV10": {"highest_filled": -8.15, "lowest_empty": -1.93}, "HSE06-D3(BJ)": {"highest_filled": -9.09, "lowest_empty": -1.75}}}}, "precursor_on_the_clean_surfaces": {"H-terminated Si": {"cell": "1.18 nm², 80 atoms before the gas, 2×2 k-points and 510 eV", "whole_molecule": {"held_by": "no bond or hydrogen bond, going by distances", "shortest_distances_Å": {"its Sn to the face's H": 3.02}, "binding_energy_eV": {"r²SCAN+rVV10": -0.38, "rev-vdW-DF2": -0.36, "optB88-vdW": -0.5, "HSE06-D3(BJ)": -0.57, "ωB97M-V": -0.51, "spread": "0.21 eV (55%)"}, "vibrations": "calculated", "desorption": {"log10_rate_constant_per_second": {"r²SCAN+rVV10": ["at once", "at once", "at once"], "rev-vdW-DF2": ["at once", "at once", "at once"], "optB88-vdW": [12.2, 13.0, "at once"], "HSE06-D3(BJ)": [11.6, 12.6, 13.1], "ωB97M-V": [12.2, 13.0, "at once"]}}}, "fastest_reaction_by_r²SCAN+rVV10_at_400_C": {"equation": "Si–H* + SnCl₄ → Si–Cl* + SnHCl₃", "sort": "a swap of its Cl for the hydrogen of the face's Si–H", "lengths_at_its_top_Å": {"Si–H, parting": 1.69, "Si–Cl, forming": 2.62, "Sn–H, forming": 1.87}, "barrier_eV": {"r²SCAN+rVV10": 1.01, "rev-vdW-DF2": 0.89, "optB88-vdW": 0.92, "HSE06-D3(BJ)": 1.04, "spread": "0.15 eV (15%)"}, "top_eV": {"r²SCAN+rVV10": 0.63, "rev-vdW-DF2": 0.53, "optB88-vdW": 0.41, "HSE06-D3(BJ)": 0.47, "spread": "0.22 eV (35%)"}, "reaction_energy_with_the_by_product_in_the_gas_eV": {"r²SCAN+rVV10": -0.19, "rev-vdW-DF2": -0.24, "optB88-vdW": -0.24, "HSE06-D3(BJ)": -0.26, "spread": "0.07 eV (37%)"}, "desorption_barrier_of_the_by_product_eV": {"r²SCAN+rVV10": 0.3, "rev-vdW-DF2": 0.26, "optB88-vdW": 0.37, "HSE06-D3(BJ)": 0.43, "spread": "0.17 eV (57%)"}, "vibrations": "calculated", "log10_prefactor_per_second_at_400_C": 12.3}, "log10_rate_of_the_fastest_reaction_per_site_per_second": {"r²SCAN+rVV10": [-6.4, -4.8, -3.8], "rev-vdW-DF2": [-5.4, -4.1, -3.3], "optB88-vdW": [-4.3, -3.2, -2.5], "HSE06-D3(BJ)": [-4.8, -3.7, -2.9], "spread": [2.1, 1.6, 1.3]}, "other_reactions": [{"equation": "Si–H* + SnCl₄ → Si–SnCl₃* + HCl", "doubts": ["Its top is the highest structure on the lowest way through all that DFT's search calculated, and may be no true saddle."], "r²SCAN+rVV10": {"top_eV": 0.78, "reaction_energy_with_the_by_product_in_the_gas_eV": -0.29}}, {"equation": "SnCl₄ → SnCl₃* + Cl*, opening one of the face's Si–Si bonds", "r²SCAN+rVV10": {"top_eV": 0.98, "reaction_energy_eV": -0.91}}, {"equation": "SnCl₄ → SnCl₃* + Cl*", "doubts": ["Its top is the highest structure on the lowest way through all that DFT's search calculated, and may be no true saddle."], "r²SCAN+rVV10": {"top_eV": 0.98, "reaction_energy_eV": -0.88}}]}, "SiO₂": {"cell": "1.45 nm², 101 atoms before the gas, 1×1 k-points and 540 eV", "whole_molecule": {"held_by": "1 hydrogen bond between its Cl and the face's H", "shortest_distances_Å": {"its Cl to the face's H": 2.41}, "bader_charge_of_the_bound_molecule_e": 0.02, "binding_energy_eV": {"r²SCAN+rVV10": -0.7, "rev-vdW-DF2": -0.6, "optB88-vdW": -0.87, "HSE06-D3(BJ)": -0.83, "ωB97M-V": -0.75, "spread": "0.27 eV (39%)"}, "vibrations": "calculated", "desorption": {"log10_prefactor_per_second_at_400_C": 15.9, "log10_rate_constant_per_second": {"r²SCAN+rVV10": [10.5, 11.8, 12.5], "rev-vdW-DF2": [11.5, 12.5, 13.1], "optB88-vdW": [8.9, 10.5, 11.5], "HSE06-D3(BJ)": [9.3, 10.8, 11.7], "ωB97M-V": [10.1, 11.5, 12.2], "spread": [2.6, 2.0, 1.6]}}}, "fastest_reaction_by_r²SCAN+rVV10_at_400_C": {"equation": "O–H* + SnCl₄ → O–SnCl₃* + HCl", "sort": "exchange of its Cl with the face's O–H", "lengths_at_its_top_Å": {"O–H, parting": 1.21, "H–Cl, forming": 1.56, "Sn–O, forming": 1.98}, "barrier_eV": {"r²SCAN+rVV10": 0.72, "rev-vdW-DF2": 0.76, "optB88-vdW": 0.89, "HSE06-D3(BJ)": 0.88, "ωB97M-V": 0.91, "spread": "0.19 eV (26%)"}, "top_eV": {"r²SCAN+rVV10": 0.02, "rev-vdW-DF2": 0.15, "optB88-vdW": 0.02, "HSE06-D3(BJ)": 0.05, "ωB97M-V": 0.17, "spread": "0.15 eV"}, "reaction_energy_with_the_by_product_in_the_gas_eV": {"r²SCAN+rVV10": 0.31, "rev-vdW-DF2": 0.33, "optB88-vdW": 0.17, "HSE06-D3(BJ)": 0.22, "ωB97M-V": 0.25, "spread": "0.16 eV (52%)"}, "the_same_with_the_product_settled_to_a_lower_form_which_the_rates_do_not_use_eV": {"r²SCAN+rVV10": 0.16, "rev-vdW-DF2": 0.34, "optB88-vdW": 0.2, "HSE06-D3(BJ)": 0.22, "ωB97M-V": 0.13, "spread": "0.21 eV (131%)"}, "desorption_barrier_of_the_by_product_eV": {"r²SCAN+rVV10": 0.36, "rev-vdW-DF2": 0.28, "optB88-vdW": 0.3, "HSE06-D3(BJ)": 0.31, "ωB97M-V": 0.28, "spread": "0.08 eV (22%)"}, "vibrations": "calculated", "log10_prefactor_per_second_at_400_C": 11.8, "notes_on_the_results": {"doubts": ["A path with a saddle 0.21 eV lower was passed over, for its poorer product or its other stages."]}}, "log10_rate_of_the_fastest_reaction_per_site_per_second": {"r²SCAN+rVV10": [-0.1, -0.2, -0.2], "rev-vdW-DF2": [-1.4, -1.1, -1.0], "optB88-vdW": [-0.1, -0.2, -0.1], "HSE06-D3(BJ)": [-0.4, -0.4, -0.3], "ωB97M-V": [-1.5, -1.3, -1.1], "spread": [1.4, 1.1, 1.0]}}}, "comparison": {"about": "These are calculated steps on ideal slabs, and no forecast of whether or where a film grows, even where the methods agree. A rule that we built on such steps called 22 of 50 published cases of selective deposition rightly (44%), where always saying “no selectivity” gets 25. What follows comes from the same states as the rates above. The precursor's uptake is how often an empty site gains it for at least a second. Where the bound molecule stays that long, every collision is assumed to count, less any that a calculated saddle before that state turns back. Otherwise it's the collisions times the chance of its likeliest reaction that leaves its central atom there. It has a range where a product can fall back or carry that atom off, or where the whole molecule, if it ignored its neighbours, would fill most sites but leaves within a second, as the further step that uses that state up takes a second or no time. Where r²SCAN+rVV10 has a by-product leave within that second, its calculated exit is the further step, and gives no range.", "log10_of_the_precursor's_uptake_on_H-terminated Si_over_that_on_SiO₂": {"r²SCAN+rVV10": [-7.2, -5.3, -4.1], "rev-vdW-DF2": ["-5.2 to -4.1", -3.7, -2.8], "optB88-vdW": ["-5.3 to -4.2", -3.9, -2.9], "HSE06-D3(BJ)": [-5.4, -3.9, -3.0], "spread": [3.1, 1.6, 1.3]}, "at_400_C": "By r²SCAN+rVV10, on H-terminated Si the precursor is taken up by reacting (Si–H* + SnCl₄ → Si–SnCl₃* + HCl), at very roughly 10^-5 s⁻¹. On H-terminated Si the top is approximate, so the rate is rough. On H-terminated Si every H is taken to stay, but some may leave as H₂ at this temperature, and the uptake at the freed atoms, which is left out, could be far faster and so overturn any lead of the other face's. On SiO₂ the precursor is taken up by reacting (O–H* + SnCl₄ → O–SnCl₃* + HCl), at about 10^0 s⁻¹. On SiO₂ that reaction may have an easier way than the one that is given, so the rate may be too low. Its calculated uptake is at least tenfold faster on SiO₂ by all 4 methods."}, "run_times": {"about": "Measured hours of all the calculations that this pair draws on, most of which other records share. A card is a GPU.", "programs": ["dft", "dft", "PET-MAD-S 1.6.0", "simple-dftd3 1.7"], "r²SCAN+rVV10": {"core_hours": 167.84}, "rev-vdW-DF2": {"core_hours": 12.66}, "optB88-vdW": {"core_hours": 11.2}, "HSE06-D3(BJ)": {"core_hours": 44.08, "card_hours": 0.01}, "ωB97M-V": {"core_hours": 124.31, "card_hours": 0.02}, "searches, and other runs": {"core_hours": 74.54, "card_hours": 0.07}}}